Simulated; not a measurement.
{"formula": "Ba6SnNb4O18", "space_group": "R-3m", "property": "Bader charges", "method": {"name": "r²SCAN, with Bader's analysis of the density", "program": "our DFT code", "known_error": "In our tests on over 100 crystals, our DFT code's and VASP's mean charges of an element differed by 0.01 e in the median, and by about 0.3 e at most, in perchlorates, where our DFT code's match a calculation with all the electrons."}, "notes": ["Sites are numbered by element in the order of the structure's list, and are given only where an element's atoms differ by 0.05 e or more.", "A Bader charge is not an oxidation state: in a salt it's usually smaller, and in an alloy it also counts how the atoms share the space.", "Our own script averages the atoms' charges, and gives any maximum of the density on a bond between two like atoms of a non-metal or metalloid to those atoms.", "The values leave out spin–orbit coupling.", "The remaining notes are on the crystal's structure and ground state.", "In a wide-gap oxide of Ti, V, Nb, Ta, Mo or W, the gap in r²SCAN is typically 0 to 15% below the measured edge of absorption, by our tests."], "values": {"mean_charges_e": {"Ba": 1.61, "Sn": 2.56, "Nb": 2.79, "O": -1.3}, "charges_of_unlike_sites_e": {"Nb1": 2.83, "Nb2": 2.75, "O1": -1.36, "O2": -1.31, "O3": -1.23}, "mean_basin_volumes_Å3": {"Ba": 21.7, "Sn": 9.7, "Nb": 9.2, "O": 13.3}}, "structure": {"cell": {"a": 5.816, "c": 42.607}, "sites": [["Ba", "6c", 0, 0, 0.086], ["Ba", "6c", 0, 0, 0.1864], ["Ba", "6c", 0, 0, 0.3614], ["Sn", "3a", 0, 0, 0], ["Nb", "6c", 0, 0, 0.2762], ["Nb", "6c", 0, 0, 0.4492], ["O", "18h", 0.1635, 0.8365, 0.6944], ["O", "18h", 0.1636, 0.8364, 0.2521], ["O", "18h", 0.1634, 0.8366, 0.5313]], "relaxed_in": "r²SCAN", "starting_structure": "a calculated one from the Materials Cloud three-dimensional crystals database, as copied in the data set Massive Atomic Diversity"}, "ground_state": {"method": "r²SCAN", "program": "our DFT code", "energy_above_hull_meV_per_atom": 0, "magnetic_order": "none"}, "run_times": {"this_property": ["Our DFT code, r²SCAN single point with Bader charges (29 atoms, 100 k-points): 10 s on 16 vCPUs (AMD EPYC)."]}}